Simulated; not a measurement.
{"formula": "Rb2Pa2NpSe6", "space_group": "C2/m", "property": "orbital make-up of the electronic states", "method": {"name": "r²SCAN+rVV10, with Löwdin's projections of the states", "program": "our DFT code", "known_error": "In our tests on 61 crystals, our DFT code and VASP agreed within 0.05 eV on a centre and 1 point on a share nine times in ten, but another choice of orbitals often changes a share by 10 to 60% of itself, and typically moves a centre by 0.1 eV, or by 0.3 for an early metal's d and 0.7 for a metal's p."}, "notes": ["Our DFT code projects the states on free atoms' orbitals, made orthogonal by Löwdin's method, and our own script averages over energy, so counts and shares are approximate.", "A shell's centre is the mean energy of the middle 80% of its filled states, over all its element's atoms, and its marks are the means around their 10% and 90% points. Its count includes its share of the bonds, so a formally empty shell has one too.", "Energies are from the valence-band top, and states are counted down to −12 eV, or −17 for Rb 4p, Pa 6d, Np 6d and Se 4p. A shell may have gaps between its marks, so its centre is a mean and needn't be a level. Weight in a distant band can pull a mark far out, and the centre too.", "In reality the 5f states of Pa and Np are much changed by spin–orbit coupling and by correlation, which are left out, so their figures are only a rough guide.", "The shares of the highest filled and the lowest empty state are means over any states that are degenerate with them. Those within 0.3 eV can differ, since a flatter band nearby can outweigh that state.", "The rest of the states lies in shells that aren't named, such as most elements' outer s, or in no orbital, as between the atoms. Most metals' empty p shells aren't projected on, so their neighbours' counts and shares take in part of that weight.", "The d shells of Pa and Np are wide enough to take in part of the neighbours' states, so their weight in the filled states can be too high.", "These states are calculated without spin–orbit coupling, which would split Rb 4p and Se 4p, and could mix or swap the make-up of the band edges.", "The remaining notes are on the crystal's structure and ground state.", "Few compounds of Pa have been made, so a missing competing phase is likelier than usual.", "A partly filled 5f shell has several states in r²SCAN, and a calculation can end in one that is up to 0.1 eV per atom above the lowest, with another gap and another ranking of the magnetic orders.", "The ground state's moments on protactinium and neptunium are the spins alone, without the orbital moments that spin–orbit coupling brings. The real moments on protactinium and neptunium, and their order, may be quite different, or they may vanish.", "r²SCAN puts the filled 5f levels of protactinium and neptunium too high and the empty ones too low, so the real gap may be much wider than r²SCAN's.", "The ground state's band edges weren't searched for again with spin–orbit coupling, so its gap with that may be too wide. The ground state's two gaps alone don't show whether spin–orbit coupling has inverted the bands.", "With spin–orbit coupling a gap in r²SCAN+rVV10 is usually too narrow, unless the bands are inverted, so it needn't be nearer the real one than the gap without.", "r²SCAN+rVV10 can choose the wrong magnetic order, or give one to a crystal that really has none."], "caution": "The crystal's structure or ground state is in some doubt; see the notes after the results.", "structure": {"cell": {"a": 7.38, "b": 12.67, "c": 8.395, "beta": 106.46}, "sites": [["Rb", "4g", 0, 0.1672, 0], ["Pa", "4h", 0, 0.3383, 0.5], ["Np", "2c", 0, 0, 0.5], ["Se", "4i", 0.2676, 0, 0.2978], ["Se", "8j", 0.2319, 0.1705, 0.6956]], "relaxed_in": "r²SCAN+rVV10", "starting_structure": "a calculated one from the Alexandria database"}, "values": {"filled_shells": {"Rb 4p": {"electrons_per_atom": 6.0, "centre_eV": -12.5, "lower_mark_eV": -12.8, "upper_mark_eV": -12.4}, "Pa 6d": {"electrons_per_atom": 2.3, "centre_eV": null, "lower_mark_eV": null, "upper_mark_eV": -2.2}, "Pa 5f": {"electrons_per_atom": 1.9, "centre_eV": -1.01, "lower_mark_eV": -3.4, "upper_mark_eV": 0.0}, "Np 6d": {"electrons_per_atom": 1.9, "centre_eV": null, "lower_mark_eV": null, "upper_mark_eV": -3.2}, "Np 5f": {"electrons_per_atom": 4.2, "centre_eV": -1.52, "lower_mark_eV": -2.9, "upper_mark_eV": -1.3}, "Se 4p": {"electrons_per_atom": 4.6, "centre_eV": -3.67, "lower_mark_eV": -4.8, "upper_mark_eV": -2.9}}, "shares_within_0.3_eV_of_the_valence_band_top_percent": {"Pa 5f": 79, "Pa 6d": 13, "Se 4p": 3, "Np 6d": 1, "Np 5f": 1, "the rest": 3}, "shares_within_0.3_eV_of_the_conduction_band_bottom_percent": {"Pa 5f": 52, "Pa 6d": 24, "Np 6d": 11, "Se 4p": 6, "Np 5f": 2, "the rest": 6}, "shares_of_the_highest_filled_state_percent": {"Pa 6d": 49, "Pa 5f": 31, "Se 4p": 10, "Np 6d": 3, "the rest": 7}, "shares_of_the_lowest_empty_state_percent": {"Pa 6d": 51, "Np 6d": 20, "Se 4p": 12, "Pa 5f": 5, "the rest": 12}}, "ground_state": {"method": "r²SCAN+rVV10", "program": "our DFT code", "energy_above_hull_meV_per_atom": 42, "magnetic_order": "antiferromagnetic", "kind_of_order_is_decided_in_this_method": false}, "notes_on_the_results": {"notes": ["Part of Pa 6d lies far down, among the s bands, which pull its lower mark down to −13.6 eV, and can pull its centre too, which comes out at −5.01 eV, so neither is given as a value.", "Part of Np 6d lies far down, among the s bands, which pull its lower mark down to −13.7 eV, and can pull its centre too, which comes out at −4.99 eV, so neither is given as a value.", "The highest energy at which Rb 4p holds most of the states is −12.21 eV, and the next band begins 6.85 eV above that.", "The remaining notes are on the crystal's structure and ground state.", "The magnetic order is undecided, since the lowest states are too close to rank with confidence.", "The gap depends on the order: in r²SCAN+rVV10 and on the same k-points, another state, with a net moment of 1.0 μB per formula unit, has a gap that is 0.09 eV narrower."]}, "run_times": {"this_property": ["Our DFT code, r²SCAN+rVV10 single point with density of states (22 atoms, 75 k-points, 324-point k-mesh for the density of states, spin-polarised): 15 min on 16 vCPUs (Intel Xeon)."]}}